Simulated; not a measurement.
{"formula": "MgGa2S4", "space_group": "C2/c", "property": "relaxed structure and ground state", "method": {"name": "r²SCANh", "program": "dft", "in_general": "The crystal is relaxed with density functional theory in a plane-wave PAW code, using r²SCANh, a hybrid of r²SCAN with a tenth of exact exchange, with spin. DFT starts from a learned potential's guess (PET-MAD or PET-OMat) where that lies near the starting structure, and from the starting structure too where the guess goes far. A few collinear magnetic orders are tried wherever a moment survives, and the relaxation keeps the starting symmetry unless such an order lowers it. All this is at 0 K, for perfectly ordered crystals, without zero-point energy, spin–orbit coupling, a Hubbard U or long-range dispersion forces. Here r²SCAN relaxes each crystal first and searches its magnetic orders. r²SCANh then relaxes it again on a coarser k-mesh, and its energy is corrected to the usual mesh by the change that r²SCAN shows between the two. That leaves an error of about 2 meV per atom in an insulator, and up to 20 in a metal. Where both functionals give a crystal no moments and a gap of over 0.15 eV, and r²SCAN shows that the coarser mesh displaces its structure, that is corrected in the same way."}, "values": {"volume_Å3_per_atom": 20.97, "density_g_per_cm3": 3.3, "formation_energy_eV_per_atom": -1.114, "band_gap_eV": 3.31, "least_direct_gap_eV": 3.31, "magnetic_order": "none"}, "structure": {"cell": {"a": 12.842, "b": 22.598, "c": 6.4, "beta": 108.51}, "sites": [["Mg", "4e", 0, 0.044, 0.25], ["Mg", "4e", 0, 0.2187, 0.25], ["Mg", "4e", 0, 0.8701, 0.25], ["Ga", "8f", 0.1859, 0.2995, 0.8547], ["Ga", "8f", 0.2106, 0.3748, 0.3838], ["Ga", "8f", 0.2148, 0.4597, 0.8848], ["S", "8f", 0.1063, 0.0441, 0.9804], ["S", "8f", 0.108, 0.1325, 0.4806], ["S", "8f", 0.1171, 0.3025, 0.4896], ["S", "8f", 0.1283, 0.217, 0.996], ["S", "8f", 0.1303, 0.3821, 0.0031], ["S", "8f", 0.1386, 0.4593, 0.5024]], "relaxed_in": "r²SCANh", "starting_structure": "a calculated one from the Materials Project", "before_relaxation": {"space_group": "C2/c", "cell": {"a": 12.826, "b": 22.622, "c": 6.414, "beta": 108.61}, "sites": [["Mg", "4e", 0, 0.0444, 0.25], ["Mg", "4e", 0, 0.2186, 0.25], ["Mg", "4e", 0, 0.8706, 0.25], ["Ga", "8f", 0.1857, 0.2995, 0.855], ["Ga", "8f", 0.2096, 0.3751, 0.3837], ["Ga", "8f", 0.2137, 0.4597, 0.8844], ["S", "8f", 0.1067, 0.0437, 0.9813], ["S", "8f", 0.1083, 0.1322, 0.481], ["S", "8f", 0.1168, 0.3023, 0.4896], ["S", "8f", 0.1277, 0.2167, 0.9953], ["S", "8f", 0.1288, 0.3819, 0.0024], ["S", "8f", 0.1364, 0.4594, 0.5014]]}}, "notes_on_the_results": {"notes": ["Relaxed MgGa₂S₄: space group C2/c, 42 atoms in the primitive cell, 20.97 Å³ per atom, 3.30 g/cm³", "Neighbours: Mg1 has 6 S (2 at 2.52, 2 at 2.59 and 2 at 2.61 Å) [MgS₆ octahedron, angles 80 to 100°]. Mg2 and Mg3 have 6 S at 2.53 to 2.72 Å [MgS₆ octahedron, angles 81 to 96°]. Ga1, Ga2 and Ga3 have 4 S at 2.18 to 2.35 Å [GaS₄ tetrahedron, angles 97 to 118°]. S1 and S2 have 1 Ga at 2.18 to 2.22 Å and 3 Mg at 2.52 to 2.61 Å. S3 has 2 Ga at 2.22 and 2.25 Å (105° apart) and 1 Mg at 2.59 Å. S4 has 2 Ga at 2.29 and 2.30 Å (83° apart) and 2 Mg at 2.66 and 2.72 Å. S5 and S6 have 3 Ga at 2.31 to 2.35 Å. The shortest Ga–Ga distance is 3.04 Å and Mg–Mg 3.74 Å.", "Formation energy: −1.114 eV per atom, from hcp Mg (space group P6_3/mmc), α-Ga (space group Cmce) and orthorhombic S₈ (space group Fddd).", "Magnetism: no moments.", "r²SCAN had relaxed the crystal to 21.06 Å³ per atom.", "Band gap (r²SCANh): 3.31 eV, direct, at Γ. On this structure r²SCAN's gap is 2.68 eV, and direct."]}, "run_times": {"this_calculation": ["The learned potential PET-MAD, first guess at the structure, which DFT may not use (42 atoms): 14 s on 4 vCPUs (AMD EPYC).", "r²SCAN single point, 3 runs (42 atoms): from 18 s (12 k-points, spin-polarised) to 39 s (45 k-points) on 16 vCPUs, summing to 75 s.", "r²SCAN single point (42 atoms, 9 k-points): 19 s on 4 vCPUs (Intel Xeon).", "r²SCAN relaxation (42 atoms, 12 k-points, 5 steps): 14 s on 16 vCPUs (AMD EPYC).", "r²SCANh relaxation (42 atoms, 9 k-points, 6 steps): 74 s on 32 vCPUs (AMD EPYC).", "r²SCAN single point with band energies, 2 runs (42 atoms, 12 k-points): 10 s (bands at 6 k-points) and 95 s (bands at 58 k-points) on 16 vCPUs.", "r²SCANh single point with band energies (42 atoms, 10 k-points, bands at 2 k-points): 51 s on 32 vCPUs (AMD EPYC).", "Together these used 2.0 vCPU-hours."]}}